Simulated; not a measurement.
{"material": "amorphous Si₈₄Al₁₀P₆ oxide", "nominal_atomic_percent": {"Al": 3.36, "O": 66.44, "P": 2.01, "Si": 28.19}, "how_its_cells_were_made": "The learned potential PET-MAD-S 1.6 cooled 6 melts of about 100 atoms (starting temperature 4300 to 4500 K) at 95 to 99 K/ps, with its pressure corrected to DFT's, to 45% of their starting temperature, and then to 300 K in a few ps. VASP, in r²SCAN+rVV10 without spin, then relaxed each glass's atoms and volume at 0 K. Springs kept the hot anions from pairing. So fast a quench leaves more disorder than a real glass has, and the composition may really crystallise or unmix.", "cell": "Number 1 of 6. One cell's values scatter about the glass's.", "atoms_in_the_cell": {"Al": 4, "O": 67, "P": 2, "Si": 28}, "structure": {"method": "A learned potential's quench, last relaxed in r²SCAN+rVV10 by our DFT code.", "cubic_cell_side_angstrom": 11.219, "positions_angstrom": {"Al": [[5.34, 10.18, 5.4], [7.31, 5.61, 7.12], [0.71, 10.83, 1.67], [0.24, 0.75, 10.57]], "O": [[5.7, 8.83, 0.68], [9.02, 5.85, 7.29], [3.49, 1.72, 10.19], [9.56, 10.27, 4.91], [2.63, 8.44, 6.3], [8.3, 3.06, 8.61], [3.67, 3.65, 7.57], [3.44, 1.09, 7.78], [2.22, 5.06, 4.39], [0.07, 0.95, 5.54], [10.54, 10.92, 7.74], [5.61, 8.52, 4.67], [6.74, 4.4, 10.35], [9.07, 3.35, 2.78], [2.71, 6.1, 7.62], [5.67, 2.47, 8.79], [9.64, 9.18, 9.44], [10.15, 1.74, 10.15], [10.27, 8.28, 7.08], [4.54, 3.61, 4.63], [1.61, 4.38, 9.16], [10.96, 4.29, 4.23], [5.91, 0.05, 0.36], [0.24, 3.48, 1.77], [7.37, 1.94, 10.73], [8.15, 9.81, 0.22], [7.16, 1.66, 2.06], [5.95, 6.58, 1.74], [10.15, 5.7, 2.02], [1.45, 0.29, 9.48], [6.94, 7.1, 6.24], [2.5, 2.8, 2.99], [1.28, 4.1, 6.55], [5.37, 1.94, 6.3], [4.3, 4.41, 10.11], [6.67, 4.23, 2.45], [1.19, 1.22, 0.94], [2.78, 8.22, 3.66], [6.89, 10.87, 5.01], [2.54, 3.49, 0.54], [4.1, 4.97, 2.59], [6.6, 4.29, 6.29], [10.28, 4.27, 9.66], [3.85, 10.36, 9.43], [5.1, 2.6, 0.71], [10.63, 2.4, 7.69], [8.78, 1.07, 6.34], [3.47, 7.53, 1.16], [8.24, 9.88, 7.15], [5.28, 6.59, 10.56], [10.08, 7.99, 0.59], [11.07, 0.07, 3.04], [10.78, 10.52, 0.25], [4.33, 8.04, 8.32], [5.97, 5.63, 8.42], [3.7, 10.41, 4.83], [4.51, 6.68, 5.98], [6.03, 6.07, 4.2], [0.06, 6.39, 8.48], [5.28, 10.14, 7.12], [1.96, 9.68, 1.62], [0.45, 5.98, 11.04], [6.3, 9.55, 9.5], [0.09, 6.27, 5.83], [1.03, 9.81, 4.82], [1.0, 7.27, 2.01], [7.05, 2.6, 4.42]], "P": [[5.79, 7.16, 5.26], [5.57, 5.28, 9.83]], "Si": [[9.66, 9.55, 7.85], [5.02, 7.42, 0.76], [3.3, 4.07, 3.69], [10.33, 1.06, 6.83], [3.87, 3.04, 10.98], [7.53, 2.96, 2.95], [1.62, 2.7, 1.61], [6.35, 1.54, 0.7], [9.65, 9.35, 11.04], [0.82, 4.95, 5.24], [3.01, 0.5, 9.23], [5.92, 3.17, 5.41], [10.4, 4.24, 2.72], [2.33, 4.53, 7.71], [10.4, 6.67, 7.14], [2.32, 8.2, 2.12], [4.52, 2.27, 7.62], [7.01, 2.92, 9.54], [2.56, 9.29, 4.89], [8.26, 10.82, 5.79], [9.87, 2.85, 9.04], [11.01, 6.73, 1.09], [4.96, 9.55, 8.54], [3.52, 7.37, 7.1], [6.56, 9.88, 11.06], [0.31, 5.27, 9.61], [5.65, 5.41, 2.76], [11.04, 10.86, 4.57]]}}, "density": {"method": "The volume that VASP's r²SCAN+rVV10 gave after the learned potential's quench.", "known_error": "It was 4% from the measured density (root mean square) in 45 oxide glasses and dense films.", "g_per_cm3": 2.39}, "thermal_conductivity": {"method": "Calculated by the harmonic theory of Allen and Feldman, in r²SCAN+rVV10 without spin, by our plane-wave PAW DFT code. That relaxed the cell's atoms again at its volume, to 0.003 eV/Å, and found its force constants by perturbation theory, at 500 eV and Γ. They were interpolated to 4×4×4 wavevectors, with the long-ranged forces of the Born charges. A mode's diffusivity sums its couplings to the others by the heat flux, and we gave that sum's delta function a Gaussian's standard deviation of 1.5 meV, which is four spacings of the lower half of the modes. The modes have Bose–Einstein statistics, and the structure is frozen at every temperature. Anharmonicity, the long free paths of sound waves, any electrons' heat and a film's interfaces are left out.", "known_error": "It usually reads low, and it failed its check on films. For about 55 bulk oxide glasses at room temperature, it gave a median 0.8 of the measured value, and 0.65 to 1.1 for eight in ten. About a quarter of those were measured as diffusivities, which we multiplied by our own heat capacities. For 19 oxide and nitride films the median was 0.8 too, but that range was 0.5 to 1.6, and it predicted the changes between one laboratory's films no better than assuming none. In–Zn and In–Ga–Zn oxides read 0.45 to 0.75, and no oxide of Hf or Zr could be checked. Other temperatures are nearly unchecked, and the cold values can be much lower still, as Si₃N₄'s was at 100 K.", "at_300_k_w_per_m_k": 0.975, "along_x_y_and_z_at_300_k_w_per_m_k": [1.07, 0.838, 1.01], "by_temperature_w_per_m_k": {"100 K": 0.48, "150 K": 0.671, "200 K": 0.804, "250 K": 0.901, "300 K": 0.975, "400 K": 1.08, "500 K": 1.14, "600 K": 1.18}}, "dielectric_response": {"method": "Perturbation theory in r²SCAN+rVV10 by our DFT code, on a shifted 2×2×2 mesh, with the ions' part from the harmonic modes at Γ. One soft mode can dominate that part in a cell.", "known_error": "These weren't themselves checked against measurements. In 356 oxide cells both constants were a median 2% above those of a method in VASP, whose static constant erred by about 25% against measured oxides. That one was 1.6 to 1.8 times too high for five of nine films with much La or Zr, and only 0.4 to 0.6 of the four highest measured constants, those of Nb₂O₅, SrTa₂O₆, LaLuO₃ and a bismuth borate.", "electronic_dielectric_constant": 2.25, "static_dielectric_constant": 4.19, "mean_born_charges_e": {"Al": 2.73, "O": -1.62, "P": 3.47, "Si": 3.24}}, "run_times": ["r²SCAN+rVV10 relaxation, perturbation theory with a field and Allen–Feldman sums in our DFT code (101 atoms): 611 s on 16 vCPUs (Intel Xeon)."]}